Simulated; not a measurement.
{"formula": "CaMg3Si4O12", "space_group": "C2", "property": "elastic stiffness", "method": {"name": "r²SCAN, from the stresses under strains of about 1% with the atoms relaxed, at 0 K", "program": "dft", "known_error": "In our tests of r²SCAN on semiconductors and insulators without moments, the bulk modulus was typically 6% from the measured one (167 crystals), and the shear modulus 4%, mostly too high (57)."}, "notes": ["The constants are the independent ones, in Voigt's notation, with x along a and y in the plane of a and b.", "The first three moduli are a polycrystal's, as Hill's means of Reuss's and Voigt's bounds, and they give the sound speeds and the Debye temperature. The hydrostatic bulk modulus is a single crystal's, in the limit of zero pressure. The minimum conductivity is Cahill's estimate of what vibrations alone would carry in the same solid fully disordered, at high temperature, and isn't the crystal's.", "An elastically stable crystal can still have unstable vibrations.", "The remaining notes are on the crystal's structure and ground state.", "The gap in r²SCAN is typically 20 to 30% too narrow, by our tests."], "values": {"bulk_modulus_GPa": 104, "shear_modulus_GPa": 66.1, "young_modulus_GPa": 163, "poisson_ratio": 0.24, "elastically_stable": true, "elastic_constants_GPa": {"C11": 202, "C12": 66.8, "C13": 52.3, "C22": 161, "C23": 63.6, "C33": 289, "C44": 83.5, "C55": 44.4, "C66": 69.9, "C15": 27.3, "C25": 21.0, "C35": 31.6, "C46": 10.8}, "density_g_per_cm3": 3.2, "hydrostatic_bulk_modulus_GPa": 94.1, "bulk_modulus_bounds_GPa": [94.1, 113], "shear_modulus_bounds_GPa": [61.3, 70.8], "universal_anisotropy_index": 0.98, "bulk_over_shear_modulus": 1.57, "young_moduli_along_x_y_z_GPa": [165, 130, 249], "linear_compressibilities_along_x_y_z_per_TPa": [3.65, 4.51, 2.48], "longitudinal_sound_speed_km_per_s": 7.74, "transverse_sound_speed_km_per_s": 4.54, "mean_sound_speed_km_per_s": 5.04, "debye_temperature_K": 678, "minimum_lattice_thermal_conductivity_W_per_m_K": 1.9}, "structure": {"cell": {"a": 9.721, "b": 8.889, "c": 5.247, "beta": 107.2}, "sites": [["Ca", "2a", 0, 0.0005, 0], ["Mg", "2a", 0, 0.6086, 0], ["Mg", "2b", 0, 0.447, 0.5], ["Mg", "2b", 0, 0.7966, 0.5], ["Si", "4c", 0.2068, 0.2908, 1.0033], ["Si", "4c", 0.2103, 0.1064, 0.5109], ["O", "4c", 0.1157, 0.6105, 0.3944], ["O", "4c", 0.1199, 0.7896, 0.8969], ["O", "4c", 0.1231, 0.4432, 0.8887], ["O", "4c", 0.1388, 0.9467, 0.4226], ["O", "4c", 0.1476, 0.2179, 0.2443], ["O", "4c", 0.1495, 0.1699, 0.7521]], "relaxed_in": "r²SCAN", "starting_structure": "a calculated one from the Materials Project"}, "ground_state": {"method": "r²SCAN", "program": "dft", "energy_above_hull_meV_per_atom": 16, "magnetic_order": "none"}, "run_times": {"this_property": ["r²SCAN relaxation in a fixed cell for the elastic constants, 9 runs (20 atoms, 90 k-points): from 40 s (5 steps) to 2.0 min (6 steps) on 4 vCPUs, summing to 11 min."]}}